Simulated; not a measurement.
{"formula": "InSn5Se6", "space_group": "C2/m", "property": "electric field gradients and quadrupole couplings", "method": {"name": "r²SCAN+rVV10", "program": "dft", "known_error": "In our tests on 74 crystals, 83 quadrupole couplings of various elements lay typically 10% from the measured ones, and within 25% four times in five, though small ones can be far off."}, "notes": ["The gradients are for atoms at rest. Vzz is the tensor's principal value of largest size. A coupling is the size of eQVzz/h, for the isotope's tabulated quadrupole moment Q (Stone, IAEA, INDC(NDS)-0833, 2021). A site's number counts its element's sites in the structure's order.", "Spin–orbit coupling is left out, which can move the gradients at and beside In and Sn. In our tests it moved some heavy elements' by next to nothing, and Bi's in Bi₂Se₃ by over half."], "caution": "Some of these results are doubtful; see the notes after them.", "structure": {"cell": {"a": 7.295, "b": 12.661, "c": 7.298, "beta": 109.34}, "sites": [["In", "2a", 0, 0, 0], ["Sn", "2d", 0, 0.5, 0.5], ["Sn", "4g", 0, 0.3343, 0], ["Sn", "4h", 0, 0.1691, 0.5], ["Se", "4i", 0.2495, 0, 0.7508], ["Se", "8j", 0.2505, 0.3337, 0.7501]], "relaxed_in": "r²SCAN+rVV10", "starting_structure": "a calculated one from the Alexandria database"}, "values": {"sites": {"In": {"Vzz_1e21_V_per_m2": -0.72, "asymmetry": 0.13, "Vzz_axis": "towards a neighbouring Se", "isotope": "115In", "quadrupole_coupling_size_MHz": 13.5, "highest_NQR_line_MHz": 2.24}, "Sn1": {"Vzz_1e21_V_per_m2": -2.36, "asymmetry": 0.05}, "Sn2": {"Vzz_1e21_V_per_m2": null}, "Sn3": {"Vzz_1e21_V_per_m2": 0.59, "asymmetry": 0.85}, "Se1": {"Vzz_1e21_V_per_m2": 0.81, "asymmetry": 0.21}, "Se2": {"Vzz_1e21_V_per_m2": null}}}, "ground_state": {"method": "r²SCAN+rVV10", "program": "dft", "energy_above_hull_meV_per_atom": 63, "magnetic_order": "none"}, "notes_on_the_results": {"notes": ["In 10²¹ V/m², Vzz comes out as −0.08 (asymmetry 0.87) at Sn2 and −0.41 (asymmetry 0.33) at Se2. That isn't given as a value, since it changes much with the k-points.", "By Löwdin's projections, In's p orbital along the axis of Vzz holds 0.46 electrons, and the two across it 0.45 each on average. These counts move charge from anions to cations, so they compare only between sites with like neighbours, and to about 0.03 electron. In our tests an imbalance of under 0.2 electron followed the gradient poorly.", "At Sn1, Sn3 and Se1, a coarser mesh of k-points may change the gradient by up to a quarter, or by 0.04 × 10²¹ V/m² where it is small.", "Where the asymmetry is near 1, Vzz's sign and axis say little."]}, "run_times": {"this_property": ["r²SCAN+rVV10 single point with electric field gradients, 2 runs (12 atoms): 17 s (288 k-points) and 32 s (600 k-points) on 16 vCPUs (AMD EPYC).", "r²SCAN+rVV10 single point (12 atoms, 288 k-points): 29 s on 16 vCPUs (AMD EPYC).", "Together these used 21 vCPU-minutes."]}}